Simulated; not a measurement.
{"formula": "CsOsHCl6", "space_group": "P-1", "property": "effective masses", "method": {"name": "r²SCAN+rVV10 without spin–orbit coupling or phonons, as the bare bands' conductivity masses, averaged over each edge's carriers at 300 K", "program": "The DFT code and BoltzTraP2 26.3.1"}, "notes": ["A carrier's mass is the harmonic mean over directions.", "The distance to the next band is the least at one k-point, among the states within 0.1 eV of the edge.", "Spin–orbit coupling on its heavy atoms can change the masses markedly.", "The moments are held in their order, which a real crystal may have lost at 300 K. Another order, even of nearly the same energy, can halve or double a heavy mass.", "The remaining notes are on the crystal's structure and ground state.", "Without a U, the gap in r²SCAN+rVV10 of a compound with moments on an open d shell can be several times too narrow.", "The magnetic orders were compared without spin–orbit coupling, which is strong on Os, and can change which is lowest.", "r²SCAN+rVV10 can choose the wrong magnetic order, or give one to a crystal that really has none."], "caution": "Some of these results are doubtful; see the notes after them.", "structure": {"cell": {"a": 6.037, "b": 6.115, "c": 6.298, "alpha": 79, "beta": 78.17, "gamma": 94.22}, "sites": [["Cs", "1a", 0, 0, 0], ["Os", "1h", 0.5, 0.5, 0.5], ["H", "1g", 0, 0.5, 0.5], ["Cl", "2i", 0.1637, 0.3247, 0.4375], ["Cl", "2i", 0.2929, 0.5631, 0.8307], ["Cl", "2i", 0.4277, 0.8418, 0.306]], "relaxed_in": "r²SCAN+rVV10", "starting_structure": "a calculated one from the Alexandria database"}, "values": {"electron_mass_mₑ": 11, "electron_masses_by_direction_mₑ": {"at 7° from [10−1]": 5.1, "at 13° from [101]": 26, "at 9° from the normal to the ac plane": 33}, "electron_density_of_states_mass_mₑ": 7.5, "effective_density_of_conduction_states_at_300_K_per_cm3": 5.2e+20, "distance_to_the_next_conduction_band_of_its_spin_eV": 0.12, "hole_mass_mₑ": 12, "hole_masses_by_direction_mₑ": {"at 17° from [10−1]": 6.3, "at 12° from [111]": 17, "at 9° from [01−1]": 30}, "hole_density_of_states_mass_mₑ": 10, "effective_density_of_valence_states_at_300_K_per_cm3": 8.3e+20, "distance_to_the_next_valence_band_of_its_spin_eV": 0.42}, "ground_state": {"method": "r²SCAN+rVV10", "program": "dft", "energy_above_hull_meV_per_atom": 38, "magnetic_order": "antiferromagnetic"}, "notes_on_the_results": {"notes": ["The gap of these bands, 0.53 eV, is well under HSE06's, 1.59, so their edges may be other states than the real ones, or have other shapes.", "The magnetic cell is twice as large as the crystal's primitive cell. That folds the bands, so the next band can be the same one, brought from another wavevector.", "The remaining notes are on the crystal's structure and ground state.", "By the formula's charges, its Os has four 5d electrons, and in an octahedron spin–orbit coupling usually leaves such an ion with no moment (J = 0). So the real crystal may well have no moments on Os, and no order of them. In our tests K₂OsBr₆ and Ba₂YIrO₆ kept their moments even with the coupling, though both are really non-magnetic (Warzanowski et al., doi:10.1103/PhysRevB.108.125120, 2023; and Hammerath et al., arXiv:1707.06027, 2017)."], "on_the_method": {"known_error": "We have no test on magnets or on bands as narrow as its electrons' and holes', whose masses depend strongly on the functional, and whose real carriers often hop as small polarons."}}, "run_times": {"this_property": ["r²SCAN+rVV10 single point with band energies, 4 runs (18 atoms, 105 k-points, spin-polarised): from 39 s (bands at 74 k-points) to 2.0 min (bands at 320 k-points) on 16 vCPUs (Intel Xeon), summing to 5.5 min.", "BoltzTraP2, band interpolation and Boltzmann transport (18 atoms, 8 bands, 335 irreducible k-points): 3 s on 4 vCPUs (AMD EPYC).", "Together these used 88 vCPU-minutes."]}}